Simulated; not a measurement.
{"formula": "Si", "crystal": "Si", "space_group": "Fd-3m", "property": "how much a point defect lowers the lattice thermal conductivity", "of": {"defect": "S on Si's site", "site": "8a (0.125, 0.125, 0.125)", "charge": 2, "unpaired_electrons": 0, "guest's_distance_from_that_site_in_r²SCAN_Å": 0.01, "masses_amu": {"S": 32.1, "Si": 28.1}, "1e20_per_cm3_as_percent_of_the_atoms": 0.2}, "series": ["Defects on Si's site in Si, at a charge of +2, as scatterers of heat", "S on Si's site in Si, at each charge, as a scatterer of heat", "S on Si's site in different crystals, at a charge of +2, as a scatterer of heat"], "method": {"programs": "VASP 6.6.1 for the forces, phono3py 4.13 for three-phonon scattering and the Boltzmann equation, FourPhonon 1.3 for four-phonon scattering, and our own scripts for the sum over the three lowest branches, isotope scattering (by Tamura's formula), relaxations, force constants and T-matrix", "steps": ["The defect's spin and starting structure were taken from a separate search of ours in VASP, among several structures. By that search's energies in r²SCAN, set against HSE06's band edges, this is its stable charge for Fermi levels from 0 to 0.41 eV above the valence-band top, in a gap of 1.14 eV.", "It was relaxed in r²SCAN in supercells of 64 and 216 sites, and from r²SCAN's structure in HSE06 and in PBEsol in 64, each at that method's own lattice constants, in a uniform background charge. Since one k-point can distort a defect in the small supercell, r²SCAN relaxed it there with 4 symmetric ones, and the force that one alone then leaves was taken out of the other two methods' relaxations. Its distances and stretching constants are given for the large supercell in r²SCAN, and for the small one in the other two.", "In each of those, force constants were calculated for the guest and its first neighbours, and for any far-moved or spin-bearing atoms and their neighbours, by moves of ±0.02 Å, with symmetry used for equivalent atoms. In r²SCAN's small supercell that was done for the nearest 17 atoms, out to about the second neighbours, and every method takes the outer ones' part from there. HSE06 and PBEsol take the change from the small supercell to the large one from r²SCAN. Further out, to about 11 Å, the change in the force constants comes from the defect's strain and the pure crystal's third-order constants.", "Each phonon's rate of scattering is the T-matrix's, which holds to all orders for one defect in an endless crystal (after Mingo and others, 2010). It's averaged over the defect's orientations, multiplied by the concentration, and added to the phonon's other rates. A rate that is given for a frequency is a weighted mean over the phonons within about 12% of it, each scaled to it as the fourth power (or within about 20% and as the square, for the pure crystal's). So near a sharp resonance it can be far from the rate at that very frequency. Mass and bonds interfere, so their separate parts don't add up to the whole. A resonance here is a frequency at which one scattering channel's phase shift rises through an odd multiple of π/2, where that channel scatters as strongly as it can. It may be sharp or very broad, and is counted only if the shift goes on by at least 0.1π before it falls back. The shifts are found with the crystal's spectrum smoothed over about 0.2% of its highest frequency, so a resonance that needs a sharper feature of that spectrum, such as a flat band's edge, isn't counted. In 200 tests on coarser grids of frequencies and wavevectors, 96% gave the same result within 3%. In the others the lowest resonance moved by up to 60%, or was found on only one grid.", "The pure crystal was relaxed in each method, at 0 K and with no thermal expansion. HSE06's was relaxed in r²SCAN with the hybrid's change in the forces and stress added, as found in a supercell of 64 atoms.", "Its harmonic force constants come from moving each atom by ±0.02 Å, in r²SCAN in a supercell of 216 atoms. HSE06's and PBEsol's are those, plus the method's own difference from r²SCAN in 64 atoms. Each supercell has one k-point, away from Γ, and a cutoff of 420 eV.", "Its third- and fourth-order constants were fitted to the forces in small, randomly shaken supercells, in r²SCAN and in PBEsol. HSE06 has no fit of its own. It takes r²SCAN's, with the third order multiplied by 1.02, the ratio of the two methods' cubic forces in one shaken supercell.", "The conductivity is the lattice's alone, with three-phonon, four-phonon and natural isotope scattering, and is a mean over directions unless one is named. Relaxation times were summed over a mesh of 29,791 wavevectors, except in the three lowest branches, which our own script summed over 6,000 distinct ones that crowd towards Γ. There the three- and four-phonon rates are interpolated, with the three-phonon ones near Γ calculated on meshes two and four times as fine. For longer waves than were calculated, both are taken to fall as the square of the frequency. What the full solution of the Boltzmann equation adds to the relaxation times' result was taken from a mesh of 9,261 wavevectors, and the tunnelling between branches was added."], "known_error": "This method missed our pass mark against measurements at 300 K. For 11 impurities that give few free carriers, r²SCAN's added thermal resistivity is typically off by a factor of 1.6, either way, where the mark was 1.5. The worst three are off by 2.5 to 3, and the conductivity itself typically by 22%. Of 21 pairs of their samples that differ clearly, 15 are in the right order. A twelfth impurity gave no result. It's much worse for dopants that give free carriers. For five in Si, 3C-SiC and GaN, the measured added resistivity is typically four times r²SCAN's, and can be far more, probably because the carriers' own scattering is left out. So these values aren't those of a crystal with that many free carriers. The change in the force constants is cut off beyond the nearest atoms, in every method alike. Against r²SCAN's own forces for a frozen sound wave, on ten dopants, that put the bonds' part of the scattering off by about 10% in the middle of the acoustic band, and by a typical factor of 1.5 (2.7 at worst) at the lowest frequencies tested, either way. Against published calculations of 12 defects, r²SCAN's added resistivity is within 40% for nine. For three shallow dopants it's about two to four times smaller than theirs, which we haven't explained."}, "results": {"r²SCAN": {"mean_conductivity_at_300_K_without_free_carriers_W_per_m_K": {"pure": 159, "1e17 per cm³": 159, "1e18 per cm³": 158, "1e19 per cm³": 152, "1e20 per cm³": 118, "1e21 per cm³": 59.7}, "defects_per_cm3_that_lower_it_by": {"a tenth": 2.7e+19, "half": 4.5e+20}, "with_1e20_defects_per_cm3": {"fall_at_300_K_percent": 25, "added_thermal_resistivity_at_300_K_m_K_per_kW": 2.1, "conductivity_at_300_K_with_part_of_the_scattering_W_per_m_K": {"the change of mass alone": 157, "the change of the bonds alone": 119}, "other_conductivities_W_per_m_K": {"at 200 K": {"pure": 285, "with_defects": 193}, "at 400 K": {"pure": 110, "with_defects": 87.3}, "at 600 K": {"pure": 67.1, "with_defects": 56.9}, "with boundaries that limit free paths to 20 nm, at 300 K": {"pure": 17.9, "with_defects": 15.2}, "with boundaries that limit free paths to 100 nm, at 300 K": {"pure": 46.2, "with_defects": 33.7}, "with boundaries that limit free paths to 1000 nm, at 300 K": {"pure": 95.0, "with_defects": 64.3}}, "below_which_half_of_the_heat_is_carried_by_relaxation_times_at_300_K": {"frequency_THz": {"pure": 3.1}, "free_path_nm": {"pure": 370}}, "mean_scattering_rates_of_phonons_at_300_K_per_ns": {"1 THz": {"by_the_defects": 0.03, "by_their_mass_alone": 0.00053, "by_their_bonds_alone": 0.029, "in_the_pure_crystal": 0.95}, "1.5 THz": {"by_the_defects": 0.16, "by_their_mass_alone": 0.0029, "by_their_bonds_alone": 0.16, "in_the_pure_crystal": 2.5}, "2 THz": {"by_the_defects": 0.57, "by_their_mass_alone": 0.01, "by_their_bonds_alone": 0.55, "in_the_pure_crystal": 5.5}, "3 THz": {"by_the_defects": 4.2, "by_their_mass_alone": 0.088, "by_their_bonds_alone": 4.0, "in_the_pure_crystal": 14}, "4 THz": {"by_the_defects": 31, "by_their_mass_alone": 0.63, "by_their_bonds_alone": 30, "in_the_pure_crystal": 41}, "6 THz": {"by_the_defects": 38, "by_their_mass_alone": 1.0, "by_their_bonds_alone": 36, "in_the_pure_crystal": 53}}}, "lowest_resonance": {"frequency_THz": 7.6}, "the_guest's_neighbours": [{"to": "4 Si", "distance_Å": 2.43, "stretching_constant_eV_per_Å2": 1.3}], "Si's_neighbours_in_the_pure_crystal": [{"to": "4 Si", "distance_Å": 2.36, "stretching_constant_eV_per_Å2": 7.8}], "principal_stiffnesses_against_moving_that_atom_alone_eV_per_Å2": {"S": [6.7, 6.7, 6.7], "Si in the pure crystal": [13.8, 13.8, 13.8]}}, "HSE06": {"mean_conductivity_at_300_K_without_free_carriers_W_per_m_K": {"pure": 167, "1e17 per cm³": 167, "1e18 per cm³": 167, "1e19 per cm³": 161, "1e20 per cm³": 127, "1e21 per cm³": 64.9}, "defects_per_cm3_that_lower_it_by": {"a tenth": 2.9e+19, "half": 4.8e+20}, "with_1e20_defects_per_cm3": {"fall_at_300_K_percent": 24, "added_thermal_resistivity_at_300_K_m_K_per_kW": 1.9, "conductivity_at_300_K_with_part_of_the_scattering_W_per_m_K": {"the change of mass alone": 166, "the change of the bonds alone": 128}, "other_conductivities_W_per_m_K": {"at 200 K": {"pure": 302, "with_defects": 208}, "at 400 K": {"pure": 116, "with_defects": 93.3}, "at 600 K": {"pure": 70.9, "with_defects": 60.8}, "with boundaries that limit free paths to 20 nm, at 300 K": {"pure": 18.1, "with_defects": 15.4}, "with boundaries that limit free paths to 100 nm, at 300 K": {"pure": 46.6, "with_defects": 34.5}, "with boundaries that limit free paths to 1000 nm, at 300 K": {"pure": 97.0, "with_defects": 66.9}}, "below_which_half_of_the_heat_is_carried_by_relaxation_times_at_300_K": {"frequency_THz": {"pure": 3.0}, "free_path_nm": {"pure": 440}}, "mean_scattering_rates_of_phonons_at_300_K_per_ns": {"1 THz": {"by_the_defects": 0.027, "by_their_mass_alone": 0.00052, "by_their_bonds_alone": 0.026, "in_the_pure_crystal": 0.88}, "1.5 THz": {"by_the_defects": 0.15, "by_their_mass_alone": 0.0028, "by_their_bonds_alone": 0.14, "in_the_pure_crystal": 2.3}, "2 THz": {"by_the_defects": 0.51, "by_their_mass_alone": 0.01, "by_their_bonds_alone": 0.5, "in_the_pure_crystal": 5.0}, "3 THz": {"by_the_defects": 3.8, "by_their_mass_alone": 0.087, "by_their_bonds_alone": 3.6, "in_the_pure_crystal": 13}, "4 THz": {"by_the_defects": 29, "by_their_mass_alone": 0.63, "by_their_bonds_alone": 29, "in_the_pure_crystal": 39}, "6 THz": {"by_the_defects": 33, "by_their_mass_alone": 0.98, "by_their_bonds_alone": 32, "in_the_pure_crystal": 56}}}, "lowest_resonance": "none up to 7.9 THz, below which over 90% of the pure crystal's heat is carried", "the_guest's_neighbours": [{"to": "4 Si", "distance_Å": 2.42, "stretching_constant_eV_per_Å2": 1.7}], "Si's_neighbours_in_the_pure_crystal": [{"to": "4 Si", "distance_Å": 2.35, "stretching_constant_eV_per_Å2": 8.1}], "principal_stiffnesses_against_moving_that_atom_alone_eV_per_Å2": {"S": [7.4, 7.4, 7.4], "Si in the pure crystal": [14.3, 14.3, 14.3]}}, "PBEsol": {"mean_conductivity_at_300_K_without_free_carriers_W_per_m_K": {"pure": 127, "1e17 per cm³": 127, "1e18 per cm³": 127, "1e19 per cm³": 124, "1e20 per cm³": 103, "1e21 per cm³": 55.5}, "defects_per_cm3_that_lower_it_by": {"a tenth": 4.1e+19, "half": 6.7e+20}, "with_1e20_defects_per_cm3": {"fall_at_300_K_percent": 19, "added_thermal_resistivity_at_300_K_m_K_per_kW": 1.9, "conductivity_at_300_K_with_part_of_the_scattering_W_per_m_K": {"the change of mass alone": 126, "the change of the bonds alone": 103}, "other_conductivities_W_per_m_K": {"at 200 K": {"pure": 231, "with_defects": 170}, "at 400 K": {"pure": 87.3, "with_defects": 74.0}, "at 600 K": {"pure": 52.9, "with_defects": 47.4}, "with boundaries that limit free paths to 20 nm, at 300 K": {"pure": 15.3, "with_defects": 13.4}, "with boundaries that limit free paths to 100 nm, at 300 K": {"pure": 36.2, "with_defects": 28.7}, "with boundaries that limit free paths to 1000 nm, at 300 K": {"pure": 73.1, "with_defects": 55.2}}, "below_which_half_of_the_heat_is_carried_by_relaxation_times_at_300_K": {"frequency_THz": {"pure": 2.6}, "free_path_nm": {"pure": 540}}, "mean_scattering_rates_of_phonons_at_300_K_per_ns": {"1 THz": {"by_the_defects": 0.034, "by_their_mass_alone": 0.00066, "by_their_bonds_alone": 0.033, "in_the_pure_crystal": 1.1}, "1.5 THz": {"by_the_defects": 0.18, "by_their_mass_alone": 0.0037, "by_their_bonds_alone": 0.18, "in_the_pure_crystal": 2.8}, "2 THz": {"by_the_defects": 0.64, "by_their_mass_alone": 0.014, "by_their_bonds_alone": 0.63, "in_the_pure_crystal": 6.3}, "3 THz": {"by_the_defects": 9.5, "by_their_mass_alone": 0.19, "by_their_bonds_alone": 9.2, "in_the_pure_crystal": 21}, "4 THz": {"by_the_defects": 49, "by_their_mass_alone": 1.0, "by_their_bonds_alone": 50, "in_the_pure_crystal": 66}, "6 THz": {"by_the_defects": 25, "by_their_mass_alone": 1.0, "by_their_bonds_alone": 25, "in_the_pure_crystal": 84}}}, "lowest_resonance": "none up to 7 THz, below which over 90% of the pure crystal's heat is carried", "the_guest's_neighbours": [{"to": "4 Si", "distance_Å": 2.42, "stretching_constant_eV_per_Å2": 1.7}], "Si's_neighbours_in_the_pure_crystal": [{"to": "4 Si", "distance_Å": 2.35, "stretching_constant_eV_per_Å2": 7.7}], "principal_stiffnesses_against_moving_that_atom_alone_eV_per_Å2": {"S": [6.5, 6.5, 6.5], "Si in the pure crystal": [13.1, 13.1, 13.1]}}}, "agreement": "At 300 K, 1e20 of these defects per cm³ lower the mean conductivity by 25% in r²SCAN, 24% in HSE06 and 19% in PBEsol. So the methods agree closely on the added resistivity, whose largest value is 1.14 times the smallest. Beside that of the Si that it replaces, the guest's mean stiffness is 52% lower in r²SCAN, 48% lower in HSE06 and 50% lower in PBEsol. In every method the change of the bonds alone scatters more than that of mass. The lowest resonance is at 7.6 THz in r²SCAN, but HSE06 and PBEsol have none in the range that was searched.", "structure": {"host": {"cell_in_Å": {"r²SCAN": {"a": 5.44}, "HSE06": {"a": 5.432}, "PBEsol": {"a": 5.436}}, "sites_in_r²SCAN": [["Si", "8a", 0.125, 0.125, 0.125]], "origin_choice": 2, "starting_structure": "a measured one from the Crystallography Open Database"}, "the_guest's_place_in_r²SCAN_as_fractions_of_the_cell": [0.124, 0.126, 0.126], "nearby_atoms_in_r²SCAN_in_Å_from_the_guest_with_x_along_a_and_y_in_the_plane_of_a_and_b": [["S", 0.0, 0.0, 0.0], ["Si", 1.41, -1.41, 1.39], ["Si", 1.41, 1.39, -1.41], ["Si", -1.4, 1.4, 1.4], ["Si", -1.39, -1.41, -1.41], ["Si", 0.04, 2.72, 2.72], ["Si", -2.72, -2.73, 0.03], ["Si", -2.72, -0.04, 2.72], ["Si", 2.73, 2.72, 0.03], ["Si", -0.03, 2.72, -2.73], ["Si", -2.72, 0.03, -2.73], ["Si", -2.72, 2.72, -0.04], ["Si", -0.03, -2.73, 2.72], ["Si", 2.73, 0.03, 2.72], ["Si", 0.04, -2.73, -2.73], ["Si", 2.73, -0.04, -2.73], ["Si", 2.73, -2.73, -0.04]]}, "notes": {"on all the methods": ["These values are for this defect alone, spread at random, with no clusters or precipitates. The higher concentrations may be far more than the crystal can dissolve.", "A charged defect comes with free carriers or with other defects that balance its charge, and their own scattering is left out, as is any heat that carriers conduct. For a shallow dopant, the free carriers can scatter more than the dopant does.", "Spin–orbit coupling is left out.", "In r²SCAN, the added resistivity at 1e20 per cm³ changes by 1.8% without the finest mesh of wavevectors, by relaxation times, and by 6.1% if the second neighbours' own force constants come from the strain alone.", "In the small supercell, one k-point leaves a force of up to 0.12 eV/Å in r²SCAN on the structure that was relaxed with several. So the defect feels its periodic images strongly there, and the other methods' differences from r²SCAN are less sure.", "The pure crystal's own force constants and scattering rates were calculated once beforehand, in 83 core-hours, which the runs below leave out.", "VASP prints its BRMIX warning once in a charged cell's first, rough run, since that starts from neutral atoms' density. That one is harmless."]}, "run_times": ["r²SCAN relaxation in VASP, 2 runs (64 to 216 atoms): 270 to 594 s each on 32 vCPUs (AMD EPYC, Intel Xeon).", "r²SCAN relaxation in VASP (64 atoms): 43 s on 16 vCPUs (Intel Xeon).", "r²SCAN force constants in VASP (64 atoms): 326 s on 16 vCPUs (AMD EPYC).", "the change in the force constants, and the supercell's stability, 4 runs: 1 to 2 s each on 4 vCPUs (AMD EPYC, Intel Xeon).", "r²SCAN force constants in VASP, 2 runs (216 atoms): 1,104 to 1,510 s each on 32 vCPUs (AMD EPYC, Intel Xeon).", "the T-matrix, and the Boltzmann equation in phono3py, 3 runs: 298 to 352 s each on 16 vCPUs (AMD EPYC, Intel Xeon).", "the scattering's phase shifts, for any resonances, 3 runs: 71 to 84 s each on 16 vCPUs (AMD EPYC, Intel Xeon).", "HSE06 relaxation in VASP (64 atoms): 168 s on 16 vCPUs (Intel Xeon).", "HSE06 force constants in VASP (64 atoms): 1,068 s on 16 vCPUs (Intel Xeon).", "PBEsol relaxation in VASP (64 atoms): 62 s on 16 vCPUs (AMD EPYC).", "PBEsol force constants in VASP (64 atoms): 142 s on 16 vCPUs (Intel Xeon)."]}